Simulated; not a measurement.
{"step": "H in the N vacancy → the vacancy + H on a nearby anion, in a cell of charge +2", "site": "a vacancy of N", "place": "1.3 Å into the Al₀.₂₅Ga₀.₇₅N from interface 1, the metal face, (0001), of Al₀.₂₅Ga₀.₇₅N under SiO₂", "stack": "SiO₂ on the polar faces of Al₀.₂₅Ga₀.₇₅N", "series": ["the reactions of one N vacancy (at N132, a vacancy of N) in a stack of SiO₂ on the polar faces of Al₀.₂₅Ga₀.₇₅N, by the reagent", "the step H in the N vacancy → the vacancy + H on a nearby anion, in a cell of charge +2, at the N vacancy of Al₀.₂₅Ga₀.₇₅N in a stack of SiO₂ on the polar faces of Al₀.₂₅Ga₀.₇₅N, by its depth at interface 1, the metal face, (0001), of Al₀.₂₅Ga₀.₇₅N under SiO₂"], "model": "The clean cell has 266 atoms and is 11.5 × 11.5 Å in the plane. It repeats 12 Å of Al₀.₂₅Ga₀.₇₅N and 13 Å of amorphous SiO₂, with no vacuum. In the plane the Al₀.₂₅Ga₀.₇₅N has r²SCAN's lattice constant of GaN (a = 3.184 Å). About a quarter of each plane's cations are Al, at random, but its band edges are an ordered alloy's. The film is one small, fully bonded network of about 2.3 g/cm³, which stands in for the glass. Interface 1 has nine Ga–O and three Al–O bonds to the film. Interface 2 has seven N–Si and four N–Ga bonds to the film, with four Ga atoms in the film beside it. Both faces' bonding was chosen by counting electrons, to fill every bond and to offset the crystal's polarisation. The cell has one threefold Al atom and three threefold O atoms. The cell began with the bonds of a model of SiO₂ on the polar faces of GaN. That is one of 48 networks that were annealed by switching bonds under a model of springs, with six H atoms on chosen sorts of site. The learned potential PET-MAD relaxed the lowest, and r²SCAN chose among eight for a low energy, a clean gap, a small field in the channel and a usual density. The cell was aged until 47 anneals and pushes with PET-MAD proposed nothing that r²SCAN put 0.01 eV lower. r²SCAN then relaxed its atoms and its period. A real interface has many local structures, and this is only one.", "method": "Plane-wave PAW DFT in our DFT code, with waves that fade out about a cutoff of 510 eV and end at 561, the one k-point (¼, ¼, ¼) and 0.01 eV of Gaussian smearing. A model of springs sketched routes for this step, with its possible partners and the sides from which they meet. A learned potential followed those, and proposed 4 routes. The meta-GGA r²SCAN took a single point at each one's top, and relaxed the ends of each, with all atoms free in a fixed lattice. It ran a climbing-image nudged elastic band of five inner images on 2 of them, and the one with about the lowest top is given, with a preference for the named bonds and for low ends. The screened hybrid HSE06 then relaxed that route's ends and band again. The values in the double range-separated hybrid HISS are single points on HSE06's structures. A charge's periodic images are removed by this study's own solution of Komsa and Pasquarello's model for layered dielectrics. A band edge is the bulk's in the same functional, lined up by the potential in its layer. Every functional's start, top and end were solved with a search for lower electronic states. This is one step at one site of one model, and another mechanism can be lower. The energies have no vibrations, tunnelling or temperature.", "known_errors": "Against 10 measured activation energies of H₂'s reaction with dangling bonds and of the H's loss, with zero-point terms, HSE06 was 0.35 eV off on average (16% of their size). That missed our marks, but beat predicting no change between like cases. The others' mean misses were: HISS 0.36 eV (17%), r²SCAN 0.39 eV (18%). At the Si and Ge of a channel, its barriers counted from H₂ in the gas were on average 0.33 eV too low (21%), and its energies to free an H atom 0.48 eV too high (18%). Some of the measured barriers count from H₂ dissolved in the oxide, which could move that first error by 0.1 eV (6%) either way. Those are all in Si, SiGe, SiC or SiO₂, and no other material's, passivant's or step's energy was checked. In 162 cases drawn at random, a wider search from another seed found a top over 0.1 eV lower in r²SCAN for 11, by up to 1.05 eV (65% of its barrier). In 124 cases, VASP's r²SCAN barrier on the same structures differed by 0.01 eV on average (0.9%).", "notes": ["In HSE06 and r²SCAN an atom over 5 Å away moves by over 0.4 Å between the ends, so the energies may include a change in the stack itself."], "conventions": "The reaction energy is the end's less the start's. Each is this route's own local minimum, with the reactants or the products side by side, and their lowest form can lie well under it. Atoms keep their numbers in the clean stack, but for added ones and the site's own H, which follow those, and z runs across the layers. Each near atom is given in one periodic image, so a bond may cross the cell's edge. An IAO charge is an atom's charge in our DFT code's intrinsic atomic orbitals. This thin cell's gap is wider than the bulk's, so it can hold a carrier on atoms that it would leave in a thick layer.", "bonds_in_HSE06": {"broken": ["Ga137–O151", "Ga137–H267", "Ga142–O154", "Al144–H267"], "formed": ["O261–H267"]}, "barrier_eV": {"HSE06": 1.47, "HISS": 1.65, "r²SCAN": 1.49}, "reverse_barrier_eV": {"HSE06": 2.18, "HISS": 2.41, "r²SCAN": 2.06}, "reaction_energy_eV": {"HSE06": -0.72, "HISS": -0.76, "r²SCAN": -0.57}, "agreement_of_the_functionals": {"spread_of_the_barrier": "0.18 eV, or 12% of HSE06's barrier", "all_give_the_reaction_energy_one_sign": true}, "paths": {"HSE06": {"distance_along_it_angstrom": [0.0, 1.75, 3.37, 4.7, 5.97, 7.2, 8.57], "uncorrected_energy_eV": [0.0, 0.0, 1.45, 0.09, -0.28, -0.56, -0.7], "lengths_angstrom": {"Ga137–O151": [2.01, 2.0, 2.24, 2.66, 2.8, 2.86, 3.01], "Ga137–H267": [1.85, 1.8, 2.08, 3.05, 3.45, 3.5, 3.47], "Ga139–H267": [2.61, 3.0, 2.4, 2.46, 2.32, 2.32, 2.3], "Ga142–O154": [2.19, 2.06, 2.12, 2.18, 2.27, 2.46, 2.87], "Al144–H267": [1.93, 1.86, 2.23, 3.08, 3.93, 4.27, 4.36], "O261–H267": [2.81, 2.81, 1.37, 0.97, 0.98, 0.99, 1.01]}}, "r²SCAN": {"distance_along_it_angstrom": [0.0, 1.85, 3.4, 4.6, 5.89, 7.38, 8.64], "uncorrected_energy_eV": [0.0, 0.02, 1.48, 0.28, -0.12, -0.45, -0.55], "lengths_angstrom": {"Ga137–O151": [2.01, 2.02, 2.22, 2.6, 2.76, 2.86, 3.0], "Ga137–H267": [1.84, 1.78, 2.11, 2.99, 3.42, 3.53, 3.47], "Ga139–H267": [2.59, 2.97, 2.39, 2.46, 2.32, 2.33, 2.3], "Ga142–O154": [2.16, 2.05, 2.1, 2.15, 2.21, 2.46, 2.85], "Al144–H267": [1.93, 1.87, 2.21, 2.93, 3.86, 4.32, 4.37], "O261–H267": [2.83, 2.8, 1.38, 0.97, 0.98, 0.99, 1.02]}}}, "hydrogen's_vibrations_in_r²SCAN": {"moving_atoms_with_all_others_held": ["H267"], "harmonic_modes_per_cm": {"start": [734, 865, 1037], "top": ["1348i", 829, 1051], "end": [816, 1088, 2701]}, "zero_point_energy_to_add_eV": {"barrier": {"H": -0.047, "D": -0.033}, "reverse_barrier": {"H": -0.169, "D": -0.119}, "reaction_energy": {"H": 0.122, "D": 0.086}}}, "rates": {"about": "Estimates as (kT/h) exp(−barrier/kT), with any zero-point term above, and with no entropy or tunnelling. They are for atoms that already lie as at that end, so the supply of a reactant isn't in them. A barrier under 0.15 eV has none, nor has a path with no top between its ends, or an end that is held or that lies over a dip. The isotope ratio is from the harmonic partition functions of the modes above. An error of 0.1 eV is a factor of 18 at 125 °C, and of 6 at 400 °C.", "forward at 125 °C": {"log10_per_second": {"HSE06": -5.1, "HISS": -7.4, "r²SCAN": -5.3}, "spread_in_decades": 2.3, "rate_over_that_with_D_for_every_moving_H": 1.6}, "forward at 400 °C": {"log10_per_second": {"HSE06": 2.5, "HISS": 1.1, "r²SCAN": 2.3}, "spread_in_decades": 1.4, "rate_over_that_with_D_for_every_moving_H": 1.5}, "reverse at 125 °C": {"log10_per_second": {"HSE06": -12.5, "HISS": -15.4, "r²SCAN": -11.0}, "spread_in_decades": 4.4, "rate_over_that_with_D_for_every_moving_H": 4.2}, "reverse at 400 °C": {"log10_per_second": {"HSE06": -1.9, "HISS": -3.6, "r²SCAN": -1.0}, "spread_in_decades": 2.6, "rate_over_that_with_D_for_every_moving_H": 2.4}}, "electrons_in_HSE06": {"gap of Al₀.₂₅Ga₀.₇₅N, eV": 3.72, "start": {"iao_charges": {"H267": -0.21, "Al144": 1.18, "Ga137": 0.94, "Ga139": 0.99, "Ga117": 0.88, "O261": -0.86}, "localised orbitals over the valence edge of Al₀.₂₅Ga₀.₇₅N": [{"eV": 3.17, "spin": "both", "filling": 0.0, "largest_shares": {"Ga137": 0.23, "H267": 0.15, "N121": 0.07, "O151": 0.06}}]}, "top": {"iao_charges": {"H267": 0.18, "Al144": 1.07, "Ga137": 0.66, "Ga139": 1.01, "Ga117": 0.88, "O261": -0.8}, "localised orbitals over the valence edge of Al₀.₂₅Ga₀.₇₅N": [{"eV": -0.96, "spin": "both", "filling": 1.0, "largest_shares": {"H267": 0.15, "Ga137": 0.09, "O261": 0.08, "N121": 0.06}}, {"eV": 3.1, "spin": "both", "filling": 0.0, "largest_shares": {"Ga117": 0.24, "Ga137": 0.14, "H267": 0.11, "N92": 0.06}}]}, "end": {"iao_charges": {"H267": 0.4, "Al144": 1.2, "Ga137": 0.63, "Ga139": 0.76, "Ga117": 0.77, "O261": -0.75}, "localised orbitals over the valence edge of Al₀.₂₅Ga₀.₇₅N": [{"eV": 2.8, "spin": "both", "filling": 0.0, "largest_shares": {"Ga137": 0.28, "Ga139": 0.13, "Ga117": 0.11, "N121": 0.07}}]}}, "ends_in_HSE06": {"start": [{"atom": "H267", "bonds_angstrom": {"Ga137": 1.848, "Al144": 1.933}, "bond_angles_degrees": [130.1]}, {"atom": "Al144", "bonds_angstrom": {"N126": 1.85, "O154": 1.867, "N131": 1.913, "H267": 1.933}, "bond_angles_degrees": [85.2, 93.0, 106.3, 106.4, 107.5, 152.2]}, {"atom": "Ga137", "bonds_angstrom": {"H267": 1.848, "N124": 1.882, "N121": 1.956, "O151": 2.011}, "bond_angles_degrees": [82.0, 95.5, 97.7, 108.7, 122.1, 154.8]}, {"atom": "Ga139", "bonds_angstrom": {"O261": 1.75, "N127": 1.845, "N134": 1.881}, "bond_angles_degrees": [103.9, 123.1, 129.0]}, {"atom": "Ga117", "bonds_angstrom": {"N94": 1.877, "N92": 1.881, "N99": 1.887}, "bond_angles_degrees": [118.2, 118.4, 121.4]}, {"atom": "O261", "bonds_angstrom": {"Si204": 1.632, "Ga139": 1.75}, "bond_angles_degrees": [117.7]}], "end": [{"atom": "H267", "bonds_angstrom": {"O261": 1.01}}, {"atom": "Al144", "bonds_angstrom": {"O154": 1.722, "N126": 1.853, "N131": 1.867}, "bond_angles_degrees": [93.8, 112.6, 147.6]}, {"atom": "Ga137", "bonds_angstrom": {"N124": 1.898, "N121": 1.955}, "bond_angles_degrees": [109.8]}, {"atom": "Ga139", "bonds_angstrom": {"O261": 1.883, "N127": 1.899, "N134": 1.909}, "bond_angles_degrees": [96.7, 104.2, 114.0]}, {"atom": "Ga117", "bonds_angstrom": {"N94": 1.888, "N99": 1.901, "N92": 1.909}, "bond_angles_degrees": [115.6, 116.7, 118.9]}, {"atom": "O261", "bonds_angstrom": {"H267": 1.01, "Si204": 1.697, "Ga139": 1.883}, "bond_angles_degrees": [101.1, 127.1, 128.3]}]}, "near_atoms_in_HSE06_angstrom": {"start": {"H267": [-0.65, -0.02, -1.12], "O261": [1.42, 0.15, 0.78], "Ga137": [-1.6, 1.53, -0.78], "Al144": [-1.03, -1.85, -0.63], "Ga139": [1.84, 0.69, -0.83], "O151": [-0.33, 2.33, 0.57], "O263": [-0.56, -1.07, 2.52], "Si204": [2.52, -0.72, 1.61], "O154": [-2.24, -1.34, 0.7], "N131": [0.43, -2.9, -1.28], "N134": [2.85, -0.73, -1.53], "Si181": [0.41, -0.17, 3.45], "N127": [1.93, 2.42, -1.49], "O241": [2.61, -2.2, 1.02], "O245": [0.21, 1.39, 3.09], "O265": [1.95, -0.59, 3.11], "Si191": [-0.21, 2.65, 2.21], "N121": [-3.32, 0.84, -1.4], "Ga140": [0.47, 3.56, -0.89], "N126": [-2.54, -2.34, -1.59], "Ga117": [-0.33, 0.03, -3.91], "Ga142": [-3.72, -0.98, -0.86], "O243": [4.06, -0.01, 1.27], "N94": [1.46, 0.57, -4.08], "Ga119": [2.79, -0.75, -3.47], "Ga112": [1.88, 2.39, -3.47], "Al145": [3.74, 2.88, -0.93], "Ga150": [4.62, -0.19, -0.92]}, "top, those over 0.1 Å from the start": {"H267": [0.0, 0.0, 0.0], "O261": [1.19, 0.0, 0.7], "Ga137": [-1.41, 1.3, -0.81], "Ga139": [2.17, 0.85, -0.57], "O151": [-0.15, 2.46, 0.63], "O263": [-1.07, -0.53, 2.45], "Si204": [2.21, -0.9, 1.75], "O154": [-2.38, -1.64, 0.68], "N134": [3.0, -0.66, -1.41], "Si181": [0.08, -0.02, 3.47], "O241": [2.37, -2.33, 1.07], "O245": [0.32, 1.54, 3.15], "O265": [1.44, -0.84, 3.14], "Si191": [-0.14, 2.79, 2.23], "N126": [-2.46, -2.37, -1.67], "Ga142": [-3.67, -1.07, -0.91], "O243": [3.67, -0.14, 1.8], "Al145": [3.77, 2.88, -1.04], "Ga150": [4.84, -0.15, -1.08]}, "end, those over 0.1 Å from the start": {"H267": [1.05, 1.27, 0.98], "O261": [1.48, 0.41, 0.69], "Ga137": [-1.52, 1.19, -1.34], "Al144": [-1.12, -2.16, -0.6], "Ga139": [1.34, 0.54, -1.18], "O151": [0.15, 2.54, 0.76], "O263": [-0.63, -0.6, 2.6], "Si204": [2.54, -0.59, 1.57], "O154": [-1.97, -1.71, 0.83], "N131": [0.36, -3.0, -1.35], "N134": [2.66, -0.77, -1.6], "Si181": [0.48, 0.08, 3.54], "N127": [1.87, 2.33, -1.56], "O241": [2.42, -2.03, 0.94], "O245": [0.46, 1.66, 3.23], "O265": [1.98, -0.42, 3.05], "Si191": [0.0, 2.93, 2.34], "N121": [-3.41, 0.73, -1.59], "N126": [-2.67, -2.42, -1.59], "Ga117": [-0.38, -0.02, -3.76], "Ga142": [-3.93, -1.04, -1.17], "N94": [1.38, 0.53, -4.13], "Ga119": [2.7, -0.8, -3.54], "Al145": [3.64, 2.77, -0.96], "Ga150": [4.43, -0.21, -1.01]}}, "other_routes_in_r²SCAN": ["Its top lies 0.00 eV over the given one's."], "run_times": ["r²SCAN relaxation in our DFT code (266 atoms): 43 s on 16 vCPUs (AMD EPYC).", "r²SCAN single point with a search for lower states in our DFT code, 4 runs (266 atoms): 146 to 347 s each on 16 vCPUs (AMD EPYC, AMD EPYC 9755, Intel Xeon).", "sketches of the reaction's routes from a model of springs: 3 s on 2 vCPUs (AMD EPYC).", "searches for saddles and their ends with a learned potential, and not DFT (266 atoms): 20 s on one shared H100.", "r²SCAN single point in our DFT code, 4 runs (266 atoms): 43 to 125 s each on 16 vCPUs (AMD EPYC 9755, AMD EPYC 9R45, Intel Xeon 6975P-C).", "r²SCAN relaxation of a reaction's end in our DFT code, 8 runs (266 atoms): 190 to 365 s each on 16 vCPUs (AMD EPYC 9755, Intel Xeon).", "r²SCAN elastic band in our DFT code, 2 runs (266 atoms): 1,312 to 3,750 s each on 16 vCPUs (Intel Xeon).", "HSE06 relaxation in our DFT code (266 atoms): 25 s on one H100.", "HSE06 single point with a search for lower states in our DFT code (266 atoms): 35 s on one H200.", "HSE06 relaxation of a reaction's end in our DFT code, 2 runs (266 atoms): 347 to 455 s each on 16 vCPUs (AMD EPYC, Intel Xeon).", "HSE06 elastic band in our DFT code (266 atoms): 2,225 s on 32 vCPUs (AMD EPYC).", "HSE06 single point with a search for lower states in our DFT code, 3 runs (266 atoms): 37 to 38 s each on one H100.", "HISS single point with a search for lower states in our DFT code, 4 runs (266 atoms): 54 to 73 s each on one H100.", "r²SCAN displacements of hydrogen in our DFT code, 3 runs (266 atoms): 344 to 566 s each on 16 vCPUs (AMD EPYC 9755, Intel Xeon)."]}